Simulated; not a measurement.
{"formula": "Ba3YPtRuO9", "space_group": "C2/m", "property": "Bader charges", "method": {"name": "r²SCAN, with Bader's analysis of the density", "program": "our DFT code", "known_error": "In our tests on over 100 crystals, our DFT code's and VASP's mean charges of an element differed by 0.01 e in the median, and by about 0.3 e at most, in perchlorates, where our DFT code's match a calculation with all the electrons."}, "notes": ["Sites are numbered by element in the order of the structure's list, and are given only where an element's atoms differ by 0.05 e or more.", "A Bader charge is not an oxidation state: in a salt it's usually smaller, and in an alloy it also counts how the atoms share the space.", "Our own script averages the atoms' charges, and gives any maximum of the density on a bond between two like atoms of a non-metal or metalloid to those atoms.", "The values leave out spin–orbit coupling.", "The remaining notes are on the crystal's structure and ground state.", "With spin–orbit coupling a gap in r²SCAN is usually too narrow, so it needn't be nearer the real one than the gap without.", "The magnetic orders were compared without spin–orbit coupling, which is strong on Ru, and can change which is lowest.", "r²SCAN can choose the wrong magnetic order, or give one to a crystal that really has none."], "caution": "The crystal's structure or ground state is in some doubt; see the notes after the results.", "values": {"mean_charges_e": {"Ba": 1.61, "Y": 2.19, "Pt": 1.57, "Ru": 2.05, "O": -1.18}, "charges_of_unlike_sites_e": {"O1": -1.24, "O2": -1.21, "O3": -1.09, "O4": -1.22, "O5": -1.23, "O6": -1.1}, "mean_basin_volumes_Å3": {"Ba": 23.1, "Y": 11.6, "Pt": 12.1, "Ru": 9.7, "O": 13.3}}, "structure": {"cell": {"a": 10.204, "b": 5.895, "c": 14.769, "beta": 91.3}, "sites": [["Ba", "4i", 0.0027, 0, 0.242], ["Ba", "4i", 0.3303, 0, 0.3988], ["Ba", "4i", 0.3365, 0, 0.0847], ["Y", "2a", 0, 0, 0], ["Y", "2c", 0, 0, 0.5], ["Pt", "4i", 0.3282, 0, 0.8365], ["Ru", "4i", 0.3394, 0, 0.656], ["O", "4i", 0.1658, 0, 0.9079], ["O", "4i", 0.1904, 0, 0.5752], ["O", "4i", 0.4841, 0, 0.7517], ["O", "8j", 0.075, 0.2634, 0.4088], ["O", "8j", 0.096, 0.2622, 0.0834], ["O", "8j", 0.2424, 0.2746, 0.2592]], "relaxed_in": "r²SCAN", "starting_structure": "a calculated one from the Materials Project"}, "ground_state": {"method": "r²SCAN", "program": "our DFT code", "energy_above_hull_meV_per_atom": 8, "magnetic_order": "antiferromagnetic"}, "notes_on_the_results": {"notes": ["The remaining notes are on the crystal's structure and ground state.", "The crystal's relaxation began in space group P-3m1 with 30 atoms in the primitive cell, and didn't keep that symmetry.", "The ground state's band edges weren't searched for again with spin–orbit coupling, so its gap with that may be too wide.", "Without a U, the gap in r²SCAN of a compound with moments on an open d shell can be several times too narrow."]}, "run_times": {"this_property": ["Our DFT code, r²SCAN single point with Bader charges (60 atoms, 48 k-points, spin-polarised): 2.7 min on 16 vCPUs (AMD EPYC)."]}}